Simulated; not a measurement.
{"title": "A matched pair for the selective deposition of HfO₂: Hf(NEtMe)₄, with no inhibitor, on Co(0001) and on SiO₂", "precursor": "Hf(NEtMe)₄ [tetrakis(ethylmethylamido)hafnium]", "series": ["Selective deposition: Hf(NEtMe)₄ [tetrakis(ethylmethylamido)hafnium], with no inhibitor, on two surfaces. The first is each member in turn, and the second is amorphous SiO₂ with 4.1 OH per nm²", "Selective deposition: each precursor, with no inhibitor, on two surfaces. The first is bare Co(0001), and the second is amorphous SiO₂ with 4.1 OH per nm²"], "method": "Plane-wave PAW DFT, on periodic slabs. Learned potentials quenched any glass and proposed the poses and paths, and r²SCAN+rVV10 refined the lowest, so it gives the structures, bond lengths and charges. The other functionals' energies are single points on those structures, with hybrids only where the slab has a gap. A lower pose or path may exist, and only a few sorts of first reaction were searched.", "known_errors": "Such calculations failed our test of whether they predict a measured selectivity. A kinetic rule, which we fixed beforehand, turned their energies into a call of growth on one surface, on the other, or with no selectivity. It was right for 22 of 50 published cases (44%), where always saying “no selectivity” is right for 25. Of the 25 selective cases it got 6 and had 3 backwards, and it called 9 of the other 25 selective. Where all the functionals agreed it was right for 19 of 38. On 24 further cases it got 11, as does that same guess. This tests the slabs, the energies and that rule together, and says nothing of any one energy's accuracy. The simpler comparisons of rates that are given here weren't tested themselves, and neither they nor the methods' agreement should be read as a forecast of whether or where a film grows. Each surface is one small, ideal patch, which is taken to stay as it is. A rate is that of the most reactive site that was found, however scarce, so a face with few such sites can seem as reactive as one with many. Steps, grain boundaries, dirt, later reactions, the precursor's decomposition in the gas and the growth of nuclei are left out, so a ratio of first steps' rates isn't a film's selectivity. This method's transition states missed our check against measurements: r²SCAN+rVV10 put 18 of 19, mostly of small molecules on silicon and metals, lower against the gas than experiments do, and was off by 0.38 eV on average (76% of their mean size, or 3.7 decades in a rate at 250 °C), and rev-vdW-DF2 by 0.30 eV (59%). A second check judged r²SCAN+rVV10's mean errors by pass marks that we fixed beforehand. Its measurements are mostly of small molecules, and its desorptions mostly of weakly bound ones, near 200 K. The 55 free-energy barriers to desorption from metals were 22% off, mostly too high, which passes, but is no better than guessing one value for all (rev-vdW-DF2 was 30% off, mostly too low, and misses). Without Au and Ag r²SCAN+rVV10's error is 32%, which would miss. The 31 on bare oxides and graphite were 18% off, which passes (rev-vdW-DF2 was 29% off, and misses). The 20 prefactors of desorption were 1.5 decades off, mostly too high, which only just passes, but is no better than guessing one value for all. The 16 free-energy barriers to a first reaction on metals were 26% off, mostly too low, which misses (rev-vdW-DF2 was 26% off, mostly too low, and misses). The 14 free-energy barriers to a layer's decomposition on metals were 51% off, mostly too high, which misses, and is no better than guessing one value for all (rev-vdW-DF2 was 50% off, and misses). The worst was four times too high, in a perfect layer that left its fragments no free site, and 3 more layers gave no value. The 10 chances that a precursor reacts at a collision were 4.2 decades off, too high in 8, which misses, and is no better than guessing one value for all (rev-vdW-DF2 was 4.0 decades off, too high in 8, and misses). About half of those references are our estimates from the dose that saturates a face, whereas the calculation is for its best site. The 12 chances that H₂ or CH₄ reacts at a collision with a metal were 1.6 decades off, too high in 12, which passes (rev-vdW-DF2 was 1.0 decades off, too high in 10, and passes). The 43 full layers' densities were 27% off, which misses. On metals the outcome was right for 42 of 43 molecules that react on heating, and 18 of 27 that leave whole, which misses. Another 5 of its slowest cases hadn't ended. No rate was checked for a precursor of Mo, Ru or Hf, on a native oxide, or for any precursor on a layer. The SiO₂ slab isn't in its lowest form. The values here count from the slab as it was prepared, unless they say otherwise.", "definitions": "Energies are electronic ones, in eV, with no zero-point term. A binding energy, a top and a reaction energy count from the surface and the molecule apart, and are negative where they lie lower. A reaction's top is its highest saddle, or what stands in for one, and its products may lie higher still. Its barrier is that top above the whole molecule's bound state, as it's given. No barrier was searched between that state and the gas or a path's start, so the desorption barrier is taken as the binding's size. A reaction's values are those of the site where its path was followed, and its product may lie lower at another. A table of the fastest reaction's rates takes each method's own fastest at each temperature. A star marks what is bound to the surface, and ·H a molecule or ligand that has taken up a hydrogen.", "rates": {"about": "Rates are by transition-state theory, from each named method's energies on r²SCAN+rVV10's structures, with a value for each temperature. The spread is the range of the methods' logarithms. rev-vdW-DF2 and optB88-vdW are close kin, so their agreement shows little. Gases are ideal, with their translation, rigid rotation, symmetry number and spin. Calculated vibrations are r²SCAN+rVV10's harmonic ones, of the whole molecule and of the surface's light atoms that it engages. A small imaginary one counts as real, and any under 50 cm⁻¹ is raised to that. Estimated vibrations come from a rule of ours, which turns a gas's rigid motions into soft vibrations and is fitted to calculated ones, so their prefactors are only typical ones. On 919 calculated states, most of them outside that fit, it misses the free energy's thermal part by 12% on average (about 13-fold in a rate at 280 °C), and by far more with bulky ligands, so it's shifted to match a like calculated state where there is one. Every site is taken to cover 0.2 nm², to match the calculated one, to ignore its neighbours and to trap each molecule that strikes it while it's empty. Desorption follows from that by detailed balance. “At once” marks a constant over kT/h, about 10¹³ s⁻¹, where this theory fails and no spread is given. A reaction's rate is how fast an unreacted site is converted for good, if that were its only reaction. A product can fall back until its by-product leaves, or until a further step uses it up, which is assumed to take a second. Only the time that a site spends unreacted is counted, so a rate can exceed that step's. A reaction with no barrier, whose product lies below the bound molecule, is taken straight from the gas, with no wait as that molecule, so its rate is an upper limit. An H atom that splits off an arriving molecule on a metal is assumed not to return. The rate includes the wait for a molecule, so it can't exceed the collisions, and methods that all reach that limit may still differ on the barrier. Tunnelling, other conformers and a weakly bound molecule's free gliding are left out, so the spread isn't the whole error. These are single steps on an ideal face, and not rates of growth.", "celsius": [150, 250, 350], "pressures_Pa": {"precursor": 10}}, "surfaces": {"Co(0001)": {"is": "bare Co(0001)", "work_function_eV": {"r²SCAN+rVV10": 5.1}}, "SiO₂": {"is": "amorphous SiO₂ with 4.1 OH per nm²", "note": "This is one patch of 1.5 nm² of one glass, whose sites differ from each other and from other patches'. It has strained small rings, and hollows about 5 Å deep.", "slab's_band_edges_from_the_vacuum_eV": {"r²SCAN+rVV10": {"highest_filled": -8.15, "lowest_empty": -1.93}, "HSE06-D3(BJ)": {"highest_filled": -9.09, "lowest_empty": -1.75}}}}, "precursor_on_the_clean_surfaces": {"Co(0001)": {"cell": "1.47 nm², 112 atoms before the gas, 3×3 k-points and 510 eV", "whole_molecule": {"held_by": "4 bonds between its Hf and the face's Co and 3 bonds between its N and the face's Co", "shortest_distances_Å": {"its Hf to the face's Co": 2.62, "its N to the face's Co": 2.08}, "its_most_stretched_bond": "Hf–N, by 9%", "bader_charge_of_the_bound_molecule_e": 0.0, "binding_energy_eV": {"r²SCAN+rVV10": -2.61, "rev-vdW-DF2": -2.08, "optB88-vdW": -2.28, "spread": "0.53 eV (20%)"}, "vibrations": "calculated", "desorption": {"log10_prefactor_per_second_at_250_C": 23.5, "log10_rate_constant_per_second": {"r²SCAN+rVV10": [-6.5, -0.8, 3.1], "rev-vdW-DF2": [-0.3, 4.3, 7.4], "optB88-vdW": [-2.7, 2.4, 5.7], "spread": [6.2, 5.1, 4.3]}}}, "fastest_reaction_by_r²SCAN+rVV10_at_250_C": {"equation": "Hf(NEtMe)₄ → C₁₂H₃₁HfN₄* + H*, by C–H scission", "doubts": ["Some of these results are doubtful; see the notes after them."], "sort": "scission of one of its C–H bonds", "lengths_at_its_top_Å": {"C–H, parting": 1.56}, "bader_charge_of_the_gas's_atoms_at_its_end_e": -0.55, "barrier_eV": {"r²SCAN+rVV10": 0.67, "rev-vdW-DF2": 0.53, "optB88-vdW": 0.67, "spread": "0.14 eV (21%)"}, "top_eV": {"r²SCAN+rVV10": -1.93, "rev-vdW-DF2": -1.55, "optB88-vdW": -1.61, "spread": "0.38 eV (20%)"}, "reaction_energy_eV": {"r²SCAN+rVV10": -2.79, "rev-vdW-DF2": -2.29, "optB88-vdW": -2.33, "spread": "0.50 eV (18%)"}, "vibrations": "calculated and estimated", "log10_prefactor_per_second_at_250_C": 14.9, "notes_on_the_results": {"doubts": ["Its reaction energy is that of a lower form of the product, to which no way was calculated."]}}, "log10_rate_of_the_fastest_reaction_per_site_per_second": {"r²SCAN+rVV10": [4.1, 4.1, 4.0], "rev-vdW-DF2": [4.1, 4.1, 4.0], "optB88-vdW": [4.1, 4.1, 4.0], "spread": [0.0, 0.0, 0.0]}, "other_reactions": [{"equation": "Hf(NEtMe)₄ → Hf(NEtMe)₃* + NEtMe*", "doubts": ["Some of these results are doubtful; see the notes after them."], "r²SCAN+rVV10": {"top_eV": -2.22, "reaction_energy_eV": -3.05}, "notes_on_the_results": {"doubts": ["Its top is a constrained structure, and no saddle.", "On its path the molecule comes near its periodic image, so the values include that contact.", "Its reaction energy is that of a lower form of the product, to which no way was calculated."]}}]}, "SiO₂": {"cell": "1.45 nm², 101 atoms before the gas, 1×1 k-points and 540 eV", "whole_molecule": {"held_by": "1 bond between its N and the face's Si, 1 bond between its Hf and the face's O and 1 hydrogen bond between its N and the face's H", "shortest_distances_Å": {"its N to the face's Si": 1.88, "its Hf to the face's O": 2.26, "its N to the face's H": 1.71}, "its_most_stretched_bond": "Hf–N, by 10%", "bader_charge_of_the_bound_molecule_e": 0.15, "binding_energy_eV": {"r²SCAN+rVV10": -1.71, "rev-vdW-DF2": -1.52, "optB88-vdW": -1.96, "HSE06-D3(BJ)": -1.72, "ωB97M-V": -1.78, "spread": "0.44 eV (26%)"}, "vibrations": "calculated", "desorption": {"log10_prefactor_per_second_at_250_C": 22.7, "log10_rate_constant_per_second": {"r²SCAN+rVV10": [4.2, 7.7, 10.1], "rev-vdW-DF2": [6.4, 9.5, 11.6], "optB88-vdW": [1.2, 5.3, 8.1], "HSE06-D3(BJ)": [4.0, 7.6, 10.0], "ωB97M-V": [3.2, 7.0, 9.5], "spread": [5.2, 4.2, 3.5]}}}, "fastest_reaction_by_r²SCAN+rVV10_at_250_C": {"equation": "O–H* + Hf(NEtMe)₄ → O–Hf(NEtMe)₃* + HNEtMe, with further changes of bonds", "doubts": ["Some of these results are doubtful; see the notes after them."], "sort": "exchange of its NEtMe with the face's O–H", "reaction_energy_with_the_by_product_in_the_gas_eV": {"r²SCAN+rVV10": -2.05, "rev-vdW-DF2": -2.0, "optB88-vdW": -2.23, "HSE06-D3(BJ)": -2.17, "ωB97M-V": -2.01, "spread": "0.23 eV (11%)"}, "desorption_barrier_of_the_by_product_eV": {"r²SCAN+rVV10": 1.4, "rev-vdW-DF2": 1.27, "optB88-vdW": 1.49, "HSE06-D3(BJ)": 1.35, "ωB97M-V": 1.51, "spread": "0.24 eV (17%)"}, "vibrations": "calculated", "notes_on_the_results": {"doubts": ["No barrier was found on the path to its product, so its rate is an upper limit.", "Bonds other than its own changed too, and the energies include that."]}}, "log10_rate_of_the_fastest_reaction_per_site_per_second": {"r²SCAN+rVV10": [4.1, 4.1, 4.0], "rev-vdW-DF2": [4.1, 4.1, 4.0], "optB88-vdW": [4.1, 4.1, 4.0], "HSE06-D3(BJ)": [4.1, 4.1, 4.0], "ωB97M-V": [4.1, 4.1, 4.0], "spread": [0.0, 0.0, 0.0]}}}, "comparison": {"about": "These are calculated steps on ideal slabs, and no forecast of whether or where a film grows, even where the methods agree. A rule that we built on such steps called 22 of 50 published cases of selective deposition rightly (44%), where always saying “no selectivity” gets 25. What follows comes from the same states as the rates above. The precursor's uptake is how often an empty site gains it for at least a second. Where the bound molecule stays that long, every collision is assumed to count, less any that a calculated saddle before that state turns back. Otherwise it's the collisions times the chance of its likeliest reaction that leaves its central atom there. It has a range where a product can fall back or carry that atom off, or where the whole molecule, if it ignored its neighbours, would fill most sites but leaves within a second, as the further step that uses that state up takes a second or no time. Where r²SCAN+rVV10 has a by-product leave within that second, its calculated exit is the further step, and gives no range.", "log10_of_the_precursor's_uptake_on_Co(0001)_over_that_on_SiO₂": {"r²SCAN+rVV10": [0.0, 0.0, 0.0], "rev-vdW-DF2": [0.0, 0.0, 0.0], "optB88-vdW": [0.0, 0.0, 0.0], "spread": [0.0, 0.0, 0.0]}, "at_250_C": "By r²SCAN+rVV10, on Co(0001) the precursor binds by 2.6 eV and stays, and is assumed to be taken up at every collision, which is an upper limit, as any barrier on its way in is left out. On SiO₂ the precursor is taken up by reacting (O–H* + Hf(NEtMe)₄ → O–Hf(NEtMe)₃* + HNEtMe, with further changes of bonds), at about 10^4 s⁻¹. On SiO₂ DFT didn't search for a barrier on the way to that path's start, so the rate may be too high. Its calculated uptake is within tenfold on the two by all 3 methods. It's over 1 s⁻¹ on both by all 3 methods."}, "run_times": {"about": "Measured hours of all the calculations that this pair draws on, most of which other records share. A card is a GPU.", "programs": ["dft", "dft", "PET-MAD-S 1.6.0", "PET-OMat-S 1.0.0", "dft-python", "simple-dftd3 1.7"], "r²SCAN+rVV10": {"core_hours": 3977.3}, "rev-vdW-DF2": {"core_hours": 93.66}, "optB88-vdW": {"core_hours": 99.96}, "HSE06-D3(BJ)": {"core_hours": 1.03, "card_hours": 0.02}, "ωB97M-V": {"core_hours": 5.09, "card_hours": 0.04}, "searches, and other runs": {"core_hours": 391.76, "card_hours": 0.05}}}